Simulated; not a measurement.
{"series": "on bare InAs(110): MCl₄ dissociates at its bond to Cl", "what_changes": "the central atom M", "about": "These values are gathered from the members' own records, and the series may have further members that aren't given here. A pair of members is compared in the methods that have both. The methods disagree on it if two put it in opposite orders, each by more than any stated margin, and it's otherwise too close to tell if one is within that margin. Signs are counted likewise. A percentage is null where the mean size is within the margin. Agreement between methods doesn't show that they're right.", "quantities": [{"quantity": "the barrier from the lowest earlier minimum on the surface to the saddle, in eV", "methods_and_checks": ["Plane-wave PAW DFT on slabs in the DFT code, with no zero-point terms. A learned potential proposed the structures, r²SCAN+rVV10 converged them, and any other method is a single point on those. This sort of step missed our check against measurements. Against 2 measured activation energies of water's and methanol's sticking on Si(001), with zero-point terms added, r²SCAN+rVV10 was off by 0.45 eV on average (123% of their mean size), and too low in each. On the same structures the error was 0.27 eV (74%) in HSE06-D3(BJ), 0.33 eV (92%) in rev-vdW-DF2, 0.15 eV (40%) in RPBE. An apparent activation energy of sticking is only a rough measure of the saddle's energy from the gas. No precursor was checked. RPBE has no dispersion term, so can put a state that dispersion binds, as it does a large adsorbed molecule, far too high. The methods' agreement is therefore also counted without it."], "members": [{"member": "Hf", "r²SCAN+rVV10": 0.54, "HSE06-D3(BJ)": 0.5, "rev-vdW-DF2": 0.52, "RPBE": 0.35, "ωB97M-V": 0.54}, {"member": "Ti", "r²SCAN+rVV10": 0.24, "HSE06-D3(BJ)": 0.19, "rev-vdW-DF2": 0.25, "RPBE": 0.14}], "agreement": {"margin": 0.03, "all methods but RPBE": {"on_each_member's_sign": {"agree": 2, "disagree": 0}, "on_each_pair's_order": {"agree": 1, "disagree": 0}}, "all methods": {"on_each_member's_sign": {"agree": 2, "disagree": 0}, "on_each_pair's_order": {"agree": 1, "disagree": 0}}, "HSE06-D3(BJ) against r²SCAN+rVV10": {"on_each_member's_sign": {"agree": 2, "disagree": 0}, "on_each_pair's_order": {"agree": 1, "disagree": 0}, "mean_difference": -0.045, "mean_absolute_difference_as_percent_of_the_mean_size": 11.5, "mean_absolute_difference_in_changes_between_members_as_percent_of_their_mean_size": 3.3}, "rev-vdW-DF2 against r²SCAN+rVV10": {"on_each_member's_sign": {"agree": 2, "disagree": 0}, "on_each_pair's_order": {"agree": 1, "disagree": 0}, "mean_difference": -0.005, "mean_absolute_difference_as_percent_of_the_mean_size": 3.8, "mean_absolute_difference_in_changes_between_members_as_percent_of_their_mean_size": 10.0}, "RPBE against r²SCAN+rVV10": {"on_each_member's_sign": {"agree": 2, "disagree": 0}, "on_each_pair's_order": {"agree": 1, "disagree": 0}, "mean_difference": -0.145, "mean_absolute_difference_as_percent_of_the_mean_size": 37.2, "mean_absolute_difference_in_changes_between_members_as_percent_of_their_mean_size": 30.0}}}, {"quantity": "the largest rise on the whole way from the reactants to the products, any desorption included, in eV", "methods_and_checks": ["Plane-wave PAW DFT on slabs in the DFT code, with no zero-point terms. A learned potential proposed the structures, r²SCAN+rVV10 converged them, and any other method is a single point on those. This sort of step missed our check against measurements. Against 2 measured activation energies of water's and methanol's sticking on Si(001), with zero-point terms added, r²SCAN+rVV10 was off by 0.45 eV on average (123% of their mean size), and too low in each. On the same structures the error was 0.27 eV (74%) in HSE06-D3(BJ), 0.33 eV (92%) in rev-vdW-DF2, 0.15 eV (40%) in RPBE. An apparent activation energy of sticking is only a rough measure of the saddle's energy from the gas. No precursor was checked. RPBE has no dispersion term, so can put a state that dispersion binds, as it does a large adsorbed molecule, far too high. The methods' agreement is therefore also counted without it."], "members": [{"member": "Hf", "r²SCAN+rVV10": 0.54, "HSE06-D3(BJ)": 0.5, "rev-vdW-DF2": 0.52, "RPBE": 0.5, "ωB97M-V": 0.54}, {"member": "Ti", "r²SCAN+rVV10": 0.24, "HSE06-D3(BJ)": 0.19, "rev-vdW-DF2": 0.25, "RPBE": 0.44}], "agreement": {"margin": 0.03, "all methods but RPBE": {"on_each_member's_sign": {"agree": 2, "disagree": 0}, "on_each_pair's_order": {"agree": 1, "disagree": 0}}, "all methods": {"on_each_member's_sign": {"agree": 2, "disagree": 0}, "on_each_pair's_order": {"agree": 1, "disagree": 0}}, "HSE06-D3(BJ) against r²SCAN+rVV10": {"on_each_member's_sign": {"agree": 2, "disagree": 0}, "on_each_pair's_order": {"agree": 1, "disagree": 0}, "mean_difference": -0.045, "mean_absolute_difference_as_percent_of_the_mean_size": 11.5, "mean_absolute_difference_in_changes_between_members_as_percent_of_their_mean_size": 3.3}, "rev-vdW-DF2 against r²SCAN+rVV10": {"on_each_member's_sign": {"agree": 2, "disagree": 0}, "on_each_pair's_order": {"agree": 1, "disagree": 0}, "mean_difference": -0.005, "mean_absolute_difference_as_percent_of_the_mean_size": 3.8, "mean_absolute_difference_in_changes_between_members_as_percent_of_their_mean_size": 10.0}, "RPBE against r²SCAN+rVV10": {"on_each_member's_sign": {"agree": 2, "disagree": 0}, "on_each_pair's_order": {"agree": 1, "disagree": 0}, "mean_difference": 0.08, "mean_absolute_difference_as_percent_of_the_mean_size": 30.8, "mean_absolute_difference_in_changes_between_members_as_percent_of_their_mean_size": 80.0}}}, {"quantity": "the saddle's energy from the gas, in eV", "methods_and_checks": ["Plane-wave PAW DFT on slabs in the DFT code, with no zero-point terms. A learned potential proposed the structures, r²SCAN+rVV10 converged them, and any other method is a single point on those. This sort of step missed our check against measurements. Against 2 measured activation energies of water's and methanol's sticking on Si(001), with zero-point terms added, r²SCAN+rVV10 was off by 0.45 eV on average (123% of their mean size), and too low in each. On the same structures the error was 0.27 eV (74%) in HSE06-D3(BJ), 0.33 eV (92%) in rev-vdW-DF2, 0.15 eV (40%) in RPBE. An apparent activation energy of sticking is only a rough measure of the saddle's energy from the gas. No precursor was checked. RPBE has no dispersion term, so can put a state that dispersion binds, as it does a large adsorbed molecule, far too high. The methods' agreement is therefore also counted without it."], "members": [{"member": "Hf", "r²SCAN+rVV10": -0.7, "HSE06-D3(BJ)": -1.04, "rev-vdW-DF2": -0.45, "RPBE": 0.49, "ωB97M-V": -0.82}, {"member": "Ti", "r²SCAN+rVV10": -0.8, "HSE06-D3(BJ)": -1.12, "rev-vdW-DF2": -0.55, "RPBE": 0.44}], "agreement": {"margin": 0.03, "all methods but RPBE": {"on_each_member's_sign": {"agree": 2, "disagree": 0}, "on_each_pair's_order": {"agree": 1, "disagree": 0}}, "all methods": {"on_each_member's_sign": {"agree": 0, "disagree": 2}, "on_each_pair's_order": {"agree": 1, "disagree": 0}}, "HSE06-D3(BJ) against r²SCAN+rVV10": {"on_each_member's_sign": {"agree": 2, "disagree": 0}, "on_each_pair's_order": {"agree": 1, "disagree": 0}, "mean_difference": -0.33, "mean_absolute_difference_as_percent_of_the_mean_size": 44.0, "mean_absolute_difference_in_changes_between_members_as_percent_of_their_mean_size": 20.0}, "rev-vdW-DF2 against r²SCAN+rVV10": {"on_each_member's_sign": {"agree": 2, "disagree": 0}, "on_each_pair's_order": {"agree": 1, "disagree": 0}, "mean_difference": 0.25, "mean_absolute_difference_as_percent_of_the_mean_size": 33.3, "mean_absolute_difference_in_changes_between_members_as_percent_of_their_mean_size": 0.0}, "RPBE against r²SCAN+rVV10": {"on_each_member's_sign": {"agree": 0, "disagree": 2}, "on_each_pair's_order": {"agree": 1, "disagree": 0}, "mean_difference": 1.21, "mean_absolute_difference_as_percent_of_the_mean_size": 162.0, "mean_absolute_difference_in_changes_between_members_as_percent_of_their_mean_size": 50.0}}}, {"quantity": "the adsorption energy, in eV", "methods_and_checks": ["Plane-wave PAW DFT on slabs in the DFT code, with no zero-point terms. A learned potential proposed the structures, r²SCAN+rVV10 converged them, and any other method is a single point on those. This sort of step missed our check against measurements. Against 2 measured activation energies of water's and methanol's sticking on Si(001), with zero-point terms added, r²SCAN+rVV10 was off by 0.45 eV on average (123% of their mean size), and too low in each. On the same structures the error was 0.27 eV (74%) in HSE06-D3(BJ), 0.33 eV (92%) in rev-vdW-DF2, 0.15 eV (40%) in RPBE. An apparent activation energy of sticking is only a rough measure of the saddle's energy from the gas. No precursor was checked. RPBE has no dispersion term, so can put a state that dispersion binds, as it does a large adsorbed molecule, far too high. The methods' agreement is therefore also counted without it."], "members": [{"member": "Hf", "r²SCAN+rVV10": -1.24, "HSE06-D3(BJ)": -1.54, "rev-vdW-DF2": -0.96, "RPBE": 0.13, "ωB97M-V": -1.36}, {"member": "Ti", "r²SCAN+rVV10": -1.04, "HSE06-D3(BJ)": -1.31, "rev-vdW-DF2": -0.8, "RPBE": 0.29}], "agreement": {"margin": 0.03, "all methods but RPBE": {"on_each_member's_sign": {"agree": 2, "disagree": 0}, "on_each_pair's_order": {"agree": 1, "disagree": 0}}, "all methods": {"on_each_member's_sign": {"agree": 0, "disagree": 2}, "on_each_pair's_order": {"agree": 1, "disagree": 0}}, "HSE06-D3(BJ) against r²SCAN+rVV10": {"on_each_member's_sign": {"agree": 2, "disagree": 0}, "on_each_pair's_order": {"agree": 1, "disagree": 0}, "mean_difference": -0.285, "mean_absolute_difference_as_percent_of_the_mean_size": 25.0, "mean_absolute_difference_in_changes_between_members_as_percent_of_their_mean_size": 15.0}, "rev-vdW-DF2 against r²SCAN+rVV10": {"on_each_member's_sign": {"agree": 2, "disagree": 0}, "on_each_pair's_order": {"agree": 1, "disagree": 0}, "mean_difference": 0.26, "mean_absolute_difference_as_percent_of_the_mean_size": 22.8, "mean_absolute_difference_in_changes_between_members_as_percent_of_their_mean_size": 20.0}, "RPBE against r²SCAN+rVV10": {"on_each_member's_sign": {"agree": 0, "disagree": 2}, "on_each_pair's_order": {"agree": 1, "disagree": 0}, "mean_difference": 1.35, "mean_absolute_difference_as_percent_of_the_mean_size": 118.4, "mean_absolute_difference_in_changes_between_members_as_percent_of_their_mean_size": 20.0}}}, {"quantity": "the reaction energy, in eV", "methods_and_checks": ["Plane-wave PAW DFT on slabs in the DFT code, with no zero-point terms. A learned potential proposed the structures, r²SCAN+rVV10 converged them, and any other method is a single point on those. This sort of step missed our check against measurements. Against 2 measured activation energies of water's and methanol's sticking on Si(001), with zero-point terms added, r²SCAN+rVV10 was off by 0.45 eV on average (123% of their mean size), and too low in each. On the same structures the error was 0.27 eV (74%) in HSE06-D3(BJ), 0.33 eV (92%) in rev-vdW-DF2, 0.15 eV (40%) in RPBE. An apparent activation energy of sticking is only a rough measure of the saddle's energy from the gas. No precursor was checked. RPBE has no dispersion term, so can put a state that dispersion binds, as it does a large adsorbed molecule, far too high. The methods' agreement is therefore also counted without it."], "members": [{"member": "Hf", "r²SCAN+rVV10": -0.82, "HSE06-D3(BJ)": -1.16, "rev-vdW-DF2": -0.55, "RPBE": 0.5, "ωB97M-V": -0.93}, {"member": "Ti", "r²SCAN+rVV10": -1.08, "HSE06-D3(BJ)": -1.41, "rev-vdW-DF2": -0.84, "RPBE": 0.21}], "agreement": {"margin": 0.03, "all methods but RPBE": {"on_each_member's_sign": {"agree": 2, "disagree": 0}, "on_each_pair's_order": {"agree": 1, "disagree": 0}}, "all methods": {"on_each_member's_sign": {"agree": 0, "disagree": 2}, "on_each_pair's_order": {"agree": 1, "disagree": 0}}, "HSE06-D3(BJ) against r²SCAN+rVV10": {"on_each_member's_sign": {"agree": 2, "disagree": 0}, "on_each_pair's_order": {"agree": 1, "disagree": 0}, "mean_difference": -0.335, "mean_absolute_difference_as_percent_of_the_mean_size": 35.3, "mean_absolute_difference_in_changes_between_members_as_percent_of_their_mean_size": 3.8}, "rev-vdW-DF2 against r²SCAN+rVV10": {"on_each_member's_sign": {"agree": 2, "disagree": 0}, "on_each_pair's_order": {"agree": 1, "disagree": 0}, "mean_difference": 0.255, "mean_absolute_difference_as_percent_of_the_mean_size": 26.8, "mean_absolute_difference_in_changes_between_members_as_percent_of_their_mean_size": 11.5}, "RPBE against r²SCAN+rVV10": {"on_each_member's_sign": {"agree": 0, "disagree": 2}, "on_each_pair's_order": {"agree": 1, "disagree": 0}, "mean_difference": 1.3, "mean_absolute_difference_as_percent_of_the_mean_size": 137.4, "mean_absolute_difference_in_changes_between_members_as_percent_of_their_mean_size": 11.5}}}]}